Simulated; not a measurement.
{"formula": "Hf2Ru3Sb2", "space_group": "R3m", "property": "Mössbauer parameters", "of": {"nucleus": "121Sb"}, "method": {"name": "r²SCAN", "program": "dft", "known_error": "In our tests its isomer shifts missed 16 measured ones by 0.5 mm/s on average, and its quadrupole couplings missed 83 measured ones of various elements, three of them Sb's, by 10% in the median."}, "notes": ["The parameters are for atoms at rest. Velocities are for the γ ray of 37.13 keV. The coupling is eQVzz, for the ground level's tabulated quadrupole moment Q of −543 mb (Stone, IAEA, INDC(NDS)-0833, 2021). A site's number counts its element's sites in the structure's order.", "The isomer shift is against InSb, from the density at the nucleus by a straight line that is fitted to the measured shifts of 16 sites. In our tests that line put InSb itself at +0.47 mm/s, and not at zero. How well it ranks similar crystals hasn't been tested.", "Spin–orbit coupling is left out, which can move the gradients at and beside Hf and Sb. In our tests it moved some heavy elements' by next to nothing, and Bi's in Bi₂Se₃ by over half."], "caution": "The crystal's structure or ground state is in some doubt; see the notes after the results.", "values": {"sites": {"Sb1": {"isomer_shift_mm_per_s": 3.42, "quadrupole_coupling_mm_per_s": -3.12, "Vzz_1e21_V_per_m2": 7.12, "asymmetry": 0, "Vzz_axis": "along c (towards a neighbouring Ru)"}, "Sb2": {"isomer_shift_mm_per_s": 2.79, "quadrupole_coupling_mm_per_s": 1.04, "Vzz_1e21_V_per_m2": -2.38, "asymmetry": 0, "Vzz_axis": "along c (towards a neighbouring Ru)"}}, "mean_isomer_shift_mm_per_s": 3.1}, "structure": {"cell": {"a": 4.481, "c": 21.853}, "sites": [["Hf", "3a", 0, 0, 0], ["Hf", "3a", 0, 0, 0.4928], ["Ru", "3a", 0, 0, 0.1245], ["Ru", "3a", 0, 0, 0.6189], ["Ru", "3a", 0, 0, 0.8731], ["Sb", "3a", 0, 0, 0.2517], ["Sb", "3a", 0, 0, 0.7433]], "relaxed_in": "r²SCAN", "starting_structure": "a calculated one from the Open Quantum Materials Database"}, "ground_state": {"method": "r²SCAN", "program": "dft", "energy_above_hull_meV_per_atom": 0, "magnetic_order": "none"}, "notes_on_the_results": {"notes": ["By Löwdin's projections, Sb1's valence shell holds 1.40 s and 3.35 p electrons, of which the p orbital along the axis of Vzz holds 1.09 electrons, and the two across it 1.13 each on average; Sb2's valence shell holds 1.45 s and 3.49 p electrons, of which the p orbital along the axis of Vzz holds 1.17 electrons, and the two across it 1.16 each on average. These counts move charge from anions to cations, so they compare only between sites with like neighbours, and to about 0.03 electron. In our tests an imbalance of under 0.2 electron followed the gradient poorly. In a few test crystals an s electron was worth about −19 mm/s of shift, and a p electron +1.", "The remaining notes are on the crystal's structure and ground state.", "Without spin–orbit coupling, a narrow gap in r²SCAN of a compound of Sb, Te, Hg or Tl can be too wide as well as too narrow."]}, "run_times": {"this_property": ["r²SCAN single point with electric field gradients (7 atoms, 338 k-points): 19 s on 4 vCPUs (AMD EPYC).", "r²SCAN single point (7 atoms, 338 k-points): 26 s on 4 vCPUs (AMD EPYC).", "Together these used 3.0 vCPU-minutes."]}}